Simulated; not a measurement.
{"subject": "a clean grain boundary", "material": "MgO (rock salt)", "boundary": "Σ37 (610)[001] symmetric tilt boundary", "method": "Plane-wave PAW DFT in our DFT code, at 0 K, without vibrations or spin–orbit coupling. The cell is a periodic bicrystal of 172 atoms, with two equivalent boundaries about 16 Å apart. r²SCAN relaxed its atoms (to 0.01 eV/Å, from a shaken start in place of the program's test for saddles) and its third vector, with the other two held at r²SCAN's bulk lattice. The boundary's energy is the bicrystal's excess over the perfect crystal, on the same k-points in the plane. The work of separation is the energy to part one boundary into two faces in the same repeat, so it has no plastic work and no larger reconstruction. The faces are as the cut leaves them, and may keep part of the boundary. r²SCAN relaxed the faces on a coarser mesh, and their energy is on the bicrystal's. The values in HSE06 and PBEsol are single points on r²SCAN's structures, scaled evenly to each method's own bulk volume. The bicrystal's mesh has 9 k-points (5 in HSE06), a Gaussian smearing of 0.01 eV is extrapolated to none, and the smooth cutoff's middle is 540 eV in r²SCAN, 510 eV in HSE06 and 510 eV in PBEsol. The search for lower electronic states was on for these energies.", "search": "Potentials only proposed the structures. 903 trials, many with annealing, varied the grains' slide and the boundary's number of atoms, in one coincidence cell alone, at the crystal's own composition. Most ran on the learned potential NEP89, and the learned potential PET-MAD ranked the best. The first two searches, which were independent, ended on the same energy. r²SCAN relaxed 3 candidates, and this is the lowest that ended soundly, or the simplest within 0.003 J/m² plus 0.7% of it. The cut is the weakest that the potential found among 94 flat and wavy ones.", "lab_check": "Too few measurements could be compared to pass or fail our energies of oxides' boundaries. The mean error of r²SCAN was 0.83 J/m² for 2 loosely measured polycrystals, MgO and Al₂O₃ (45% of their size). Two or three ordered boundaries stood for each.", "our_tests": "These are of samples from all our crystals. Of 62 boundaries searched again, about three times as long and from other seeds, 4 fell by 3 to 5% in energy and no other by over 1%. In 30, grains 1.7 times as thick changed the energy by 1.3% on average (at most 6.5%), and the excess volume by 0.03 Å (10% of its mean). Relaxing 13 again, with no symmetry and the program's own tolerances and test for saddles, left 12 within 0.5%, while one grain of the other transformed. On six, VASP's r²SCAN was within 3% of our DFT code's in the work of separation, and in the energy within 4%, or 0.003 J/m² for a twin of 0.02.", "doubts": ["Its work of separation is an upper bound, as a larger repeat or a further search may find a weaker cut."], "geometry": {"relation": "The upper grain is the lower one turned by 180° about the boundary's normal.", "disorientation_deg": 18.9, "lower_grain's_directions": {"x": "[001]", "y": "[1-60]"}, "r²SCAN_lattice_constants_A": [4.204, 4.204, 4.204], "in_series": ["symmetric tilt about [001], at 18.9° (the tilt angle, which is 0° on (100))"]}, "boundary_energy_J_m2": {"r²SCAN": 1.642, "HSE06": 1.544, "PBEsol": 1.549}, "work_of_separation_J_m2": {"r²SCAN": 1.05, "HSE06": 0.92, "PBEsol": 0.97}, "agreement": "The methods agree on the sign of the boundary's energy, and span 6% of r²SCAN's value. The methods agree on the sign of the work of separation, and span 12% of r²SCAN's value.", "r²SCAN_plain_faces": {"about": "r²SCAN relaxed the perfect crystal's slab, 14 Å thick or more and in its smallest repeat, at the flat cut on this plane that the potential found weakest. Where the grains' planes differ, it's the mean of their two slabs. Those faces may be polar, and then lie far above the reconstructed ones that a real crystal would have. The work to those faces is the work of that cleaving less the boundary's energy.", "work_of_cleaving_the_perfect_crystal_J_m2": 2.69, "work_of_separation_to_those_faces_J_m2": 1.05}, "r²SCAN_form": {"about": "A bond joins unlike atoms within 2.63 Å, so any between like atoms go uncounted. An atom is disturbed if its nearest shells, of twelve or more atoms, lie, as a root mean square, over a tenth of the shortest bond from their places in either grain. A hole's radius is the distance from its middle to the nearest nucleus. Counts are for one boundary.", "excess_volume_A3_per_A2": 1.15, "repeat_in_coincidence_cells": 1, "repeat's_area_A2": 53.7, "the_boundary's_plane_is": "a glide plane", "disturbed_atoms_per_nm2": 52.1, "net_bonds_missing_per_nm2": 14.9, "bonds_cut_in_separation_per_nm2": 11.2, "shortest_distances_A": {"bicrystal": {"Mg–Mg": 2.79, "Mg–O": 1.9, "O–O": 2.79}, "bulk": {"Mg–Mg": 2.97, "Mg–O": 2.1, "O–O": 2.97}}, "roomiest_hole's_radius_A": {"bicrystal": 3.16, "bulk": 1.82}}, "r²SCAN_sites": {"about": "The 12 most disturbed of the boundary's unlike sites, and then the bulk's.", "columns": ["element", "height_over_the_boundary_A", "in_each_repeat", "bonds", "shortest_bond_A", "mean_bond_A", "voronoi_volume_A3", "bader_charge_e"], "rows": [["Mg", 2.15, 2, 5, 2.03, 2.08, 13.6, 1.74], ["O", 2.11, 2, 5, 2.03, 2.08, 14.2, -1.74], ["Mg", 0.95, 2, 5, 1.9, 2.03, 11.3, 1.73], ["O", 0.95, 2, 5, 1.9, 2.02, 11.4, -1.73], ["Mg", 2.58, 2, 5, 2.03, 2.08, 13.4, 1.74], ["O", 2.54, 2, 5, 2.03, 2.08, 13.7, -1.73], ["Mg", 1.72, 2, 5, 2.05, 2.09, 12.0, 1.75], ["O", 1.68, 2, 5, 2.06, 2.1, 12.4, -1.74], ["Mg", 1.17, 2, 6, 2.08, 2.17, 10.4, 1.75], ["O", 1.17, 2, 6, 2.09, 2.18, 10.5, -1.75], ["Mg", 2.83, 2, 6, 1.95, 2.1, 9.2, 1.74], ["O", 2.84, 2, 6, 1.98, 2.11, 9.4, -1.75], ["Mg", "bulk", null, 6, 2.1, 2.1, 9.3, 1.74], ["O", "bulk", null, 6, 2.1, 2.1, 9.3, -1.74]]}, "band_edges_eV": {"about": "The bicrystal's levels are of its sampled k-points alone, which can miss their extremes by tenths of an eV, and a level within about 0.05 eV of an edge can't be told from it. The grains' edges are the perfect crystal's, aligned by the potentials at the atoms in their middles, and where the grains differ, the edge nearer to midgap is taken, and their offset alone narrows the cell's gap. A level beyond its edge, or a gap wider than the crystal's, comes from that sampling or the thin grains, and means only that no level was found in the gap there.", "r²SCAN": {"gap": 4.11, "the_perfect_crystal's_gap": 5.69, "highest_filled_level_over_the_valence_edge": 0.05, "lowest_empty_level_over_the_conduction_edge": -1.54}, "HSE06": {"gap": 5.09, "the_perfect_crystal's_gap": 6.55, "highest_filled_level_over_the_valence_edge": 0.02, "lowest_empty_level_over_the_conduction_edge": -1.44}, "PBEsol": {"gap": 3.52, "the_perfect_crystal's_gap": 4.62, "highest_filled_level_over_the_valence_edge": 0.03, "lowest_empty_level_over_the_conduction_edge": -1.06}}, "r²SCAN_other_forms": [{"repeat_in_coincidence_cells": 1, "boundary_energy_J_m2": 1.906, "excess_volume_A3_per_A2": 0.84}, {"repeat_in_coincidence_cells": 1, "boundary_energy_J_m2": 1.932, "excess_volume_A3_per_A2": 0.79}], "r²SCAN_structure": {"about": "The relaxed bicrystal, in Cartesian Å. One boundary lies at z = 16.01, and the other at about 0.", "cell": [[4.204, 0.0, 0.0], [2.102, 12.785, 0.0], [0.0, 0.0, 32.014]], "atoms": ["Mg 2.10 5.04 0.95", "O 4.20 5.08 0.95", "Mg 4.20 3.02 1.08", "O 2.10 3.00 1.08", "O 4.20 0.91 1.17", "Mg 2.10 0.91 1.17", "O 4.20 11.68 1.68", "Mg 2.10 11.68 1.72", "O 2.10 9.67 2.11", "Mg 4.20 9.67 2.15", "O 4.20 7.68 2.54", "Mg 2.10 7.70 2.58", "Mg 4.20 5.62 2.83", "O 2.10 5.60 2.84", "O 4.20 3.38 3.17", "Mg 2.10 3.36 3.17", "O 2.10 1.33 3.46", "Mg 4.20 1.33 3.47", "Mg 4.20 12.09 3.80", "O 2.10 12.09 3.81", "Mg 2.10 10.05 4.21", "O 4.20 10.05 4.22", "Mg 4.20 7.98 4.59", "O 2.10 7.97 4.60", "O 4.20 5.87 4.90", "Mg 2.10 5.87 4.91", "Mg 4.20 3.78 5.22", "O 2.10 3.79 5.22", "Mg 2.10 1.70 5.57", "O 4.20 1.71 5.57", "O 4.20 12.44 5.92", "Mg 2.10 12.44 5.92", "O 2.10 10.38 6.28", "Mg 4.20 10.38 6.28", "O 4.20 8.30 6.64", "Mg 2.10 8.31 6.64", "Mg 4.20 6.22 6.97", "O 2.10 6.22 6.97", "O 4.20 4.14 7.30", "Mg 2.10 4.13 7.30", "Mg 4.20 2.06 7.65", "O 2.10 2.06 7.65", "O 0.00 0.00 8.00", "Mg 2.10 0.00 8.00", "O 4.20 10.72 8.36", "Mg 2.10 10.72 8.36", "Mg 4.20 8.65 8.71", "O 2.10 8.65 8.71", "O 4.20 6.57 9.04", "Mg 2.10 6.57 9.04", "Mg 4.20 4.48 9.36", "O 2.10 4.48 9.37", "O 4.20 2.40 9.72", "Mg 2.10 2.40 9.72", "Mg 4.20 0.34 10.09", "O 2.10 0.35 10.09", "O 2.10 11.08 10.44", "Mg 4.20 11.08 10.44", "O 4.20 9.00 10.79", "Mg 2.10 9.00 10.79", "Mg 4.20 6.91 11.10", "O 2.10 6.91 11.10", "O 4.20 4.81 11.41", "Mg 2.10 4.81 11.42", "O 2.10 2.73 11.79", "Mg 4.20 2.74 11.79", "O 4.20 0.70 12.20", "Mg 2.10 0.69 12.20", "Mg 2.10 11.45 12.54", "O 4.20 11.46 12.55", "Mg 4.20 9.42 12.84", "O 2.10 9.41 12.84", "O 4.20 7.18 13.16", "Mg 2.10 7.16 13.18", "Mg 4.20 5.08 13.42", "O 2.10 5.11 13.46", "Mg 2.10 3.11 13.85", "O 4.20 3.11 13.89", "Mg 4.20 1.10 14.29", "O 2.10 1.11 14.33", "Mg 4.20 11.88 14.83", "O 2.10 11.87 14.84", "O 4.20 9.78 14.93", "Mg 2.10 9.76 14.93", "O 2.10 7.71 15.05", "Mg 4.20 7.74 15.06", "Mg 2.10 7.74 16.95", "O 4.20 7.71 16.96", "Mg 4.20 9.76 17.09", "O 2.10 9.78 17.09", "O 4.20 11.87 17.18", "Mg 2.10 11.88 17.18", "O 4.20 1.11 17.68", "Mg 2.10 1.10 17.72", "O 2.10 3.11 18.12", "Mg 4.20 3.11 18.16", "O 4.20 5.11 18.55", "Mg 2.10 5.08 18.59", "Mg 4.20 7.16 18.84", "O 2.10 7.18 18.85", "O 4.20 9.41 19.18", "Mg 2.10 9.42 19.18", "O 2.10 11.46 19.47", "Mg 4.20 11.45 19.47", "Mg 4.20 0.69 19.81", "O 2.10 0.70 19.81", "Mg 2.10 2.74 20.22", "O 4.20 2.73 20.22", "Mg 4.20 4.81 20.59", "O 2.10 4.81 20.60", "O 4.20 6.91 20.91", "Mg 2.10 6.91 20.92", "Mg 4.20 9.00 21.22", "O 2.10 9.00 21.23", "Mg 2.10 11.08 21.58", "O 4.20 11.08 21.58", "O 4.20 0.35 21.93", "Mg 2.10 0.34 21.93", "O 2.10 2.40 22.29", "Mg 4.20 2.40 22.29", "O 4.20 4.48 22.65", "Mg 2.10 4.48 22.65", "Mg 4.20 6.57 22.98", "O 2.10 6.57 22.98", "O 4.20 8.65 23.31", "Mg 2.10 8.65 23.31", "Mg 4.20 10.72 23.65", "O 2.10 10.72 23.65", "O 2.10 0.00 24.01", "Mg 0.00 0.00 24.01", "O 4.20 2.06 24.37", "Mg 2.10 2.06 24.37", "Mg 4.20 4.13 24.71", "O 2.10 4.14 24.71", "O 4.20 6.22 25.04", "Mg 2.10 6.22 25.04", "Mg 4.20 8.31 25.37", "O 2.10 8.30 25.37", "O 4.20 10.38 25.73", "Mg 2.10 10.38 25.73", "Mg 4.20 12.44 26.09", "O 2.10 12.44 26.09", "O 2.10 1.71 26.44", "Mg 4.20 1.70 26.45", "O 4.20 3.79 26.79", "Mg 2.10 3.78 26.80", "Mg 4.20 5.87 27.11", "O 2.10 5.87 27.11", "O 4.20 7.97 27.42", "Mg 2.10 7.98 27.43", "O 2.10 10.05 27.80", "Mg 4.20 10.05 27.80", "O 4.20 12.09 28.21", "Mg 2.10 12.09 28.21", "Mg 2.10 1.33 28.55", "O 4.20 1.33 28.56", "Mg 4.20 3.36 28.84", "O 2.10 3.38 28.85", "O 4.20 5.60 29.17", "Mg 2.10 5.62 29.19", "Mg 4.20 7.70 29.43", "O 2.10 7.68 29.47", "Mg 2.10 9.67 29.86", "O 4.20 9.67 29.90", "Mg 4.20 11.68 30.30", "O 2.10 11.68 30.34", "Mg 4.20 0.91 30.84", "O 2.10 0.91 30.84", "O 4.20 3.00 30.93", "Mg 2.10 3.02 30.94", "O 2.10 5.08 31.06", "Mg 4.20 5.04 31.07"]}, "run_times": ["search for the boundary's low forms, on the learned potential NEP89 (in LAMMPS) and the learned potential PET-MAD, 2 runs: 630 to 887 s each on 16 vCPUs (AMD EPYC, Intel Xeon).", "r²SCAN relaxation of the bulk, in our DFT code (2 atoms): 5 s on 16 vCPUs (AMD EPYC).", "r²SCAN relaxation of one form of the boundary, with single points of it and of the perfect crystal, in our DFT code, 3 runs (172 to 174 atoms): 122 to 220 s each on 16 vCPUs (AMD EPYC, Intel Xeon).", "r²SCAN single points of the bicrystal and the perfect crystal, in our DFT code, 3 runs (172 to 174 atoms): 143 to 661 s each on 32 vCPUs (AMD EPYC, Intel Xeon).", "search for the weakest cut, on the learned potential PET-MAD (172 atoms): 158 s on 16 vCPUs (AMD EPYC).", "r²SCAN relaxation and single point of the cleaved cell, in our DFT code (172 atoms): 197 s on 32 vCPUs (Intel Xeon).", "HSE06 relaxation of the bulk, in our DFT code (2 atoms): 25 s on 16 vCPUs (AMD EPYC).", "HSE06 single points of the bicrystal and the perfect crystal, in our DFT code (172 atoms): 68 s on one H100.", "HSE06 single point of the cleaved cell, in our DFT code (172 atoms): 56 s on one H100.", "PBEsol relaxation of the bulk, in our DFT code (2 atoms): 5 s on 16 vCPUs (AMD EPYC).", "PBEsol single points of the bicrystal and the perfect crystal, in our DFT code (172 atoms): 174 s on 16 vCPUs (Intel Xeon).", "PBEsol single point of the cleaved cell, in our DFT code (172 atoms): 277 s on 32 vCPUs (Intel Xeon).", "search for the perfect crystal's weakest flat cut, on the learned potential PET-MAD (82 atoms): 38 s on 8 vCPUs (AMD EPYC).", "r²SCAN relaxation and single point of the cleaved cell, in our DFT code (82 atoms): 155 s on 16 vCPUs (Intel Xeon)."]}